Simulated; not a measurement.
{"series": "Core levels after adsorption of Hhfac on monoclinic HfO₂(001)", "what_changes": "how the surface is ended", "about": "These values are gathered from the members' own records, and the series may have further members that aren't given here. A pair of members is compared in the methods that have both. The methods disagree on it if two put it in opposite orders, each by more than any stated margin, and it's otherwise too close to tell if one is within that margin. Signs are counted likewise. A percentage is null where the mean size is within the margin. Agreement between methods doesn't show that they're right.", "quantities": [{"quantity": "F 1s binding energy from the clean face's vacuum level, in eV", "methods_and_checks": ["Plane-wave PAW DFT in VASP 6.6.1, as the difference of total energies with and without a core hole, corrected on a surface for the hole's periodic images. Each functional takes the same structure, which r²SCAN+rVV10 in our DFT code relaxed, mostly from a learned potential's proposal. Each element's binding energies are tied to one measured line, so the functionals' agreement on their size shows little, and it's their changes between members that test them. The runs have a frozen core, and on our test molecules r²SCAN's 2p shifts of Al, Si, P and S were on average 6 to 7% larger than all-electron PySCF's, by up to 0.6 eV, and some metals' were off by as large a share or more. A small shift whose initial- and final-state parts nearly cancel can be off by a larger one. A member with unlike atoms of an element gives the sort that its note names. Unless the quantity names an element, that atom can be of another element from one member to the next, as the one that binds comes first. Outside metals each face has its own zero, its vacuum level, so a change of binding energy between faces includes that of their potentials, and spectra wouldn't show it as it stands. Members can differ in their site and coverage, and their own records have the known errors."], "members": [{"member": "bare monoclinic HfO₂(001)", "note": "1s of F in Hhfac, bonded to C, and to Hf of the surface; its sort is unchecked against measurements", "r²SCAN": 693.93, "HSE06": 693.94, "PBEsol": 693.82}, {"member": "fluorinated monoclinic HfO₂(001), with 7.6 bridging F per nm²", "note": "1s of F in Hhfac, bonded to C, and to Hf of the surface; its sort is unchecked against measurements", "r²SCAN": 694.07, "HSE06": 694.1, "PBEsol": 693.96}, {"member": "aminated monoclinic HfO₂(001), with 3.8 bridging NH₂ and 3.8 bridging OH per nm²", "note": "1s of F in Hhfac, bonded to C; its sort is unchecked against measurements", "r²SCAN": 692.6, "HSE06": 692.65, "PBEsol": 692.57}, {"member": "hydroxylated monoclinic HfO₂(001), with 7.6 bridging OH per nm²", "note": "1s of F in Hhfac, bonded to C, and to Hf of the surface; its sort is unchecked against measurements", "r²SCAN": 693.58, "HSE06": 693.61, "PBEsol": 693.48}], "agreement": {"margin": 0.1, "all methods": {"on_each_member's_sign": {"agree": 4, "disagree": 0}, "on_each_pair's_order": {"agree": 6, "disagree": 0}}, "HSE06 against r²SCAN": {"on_each_member's_sign": {"agree": 4, "disagree": 0}, "on_each_pair's_order": {"agree": 6, "disagree": 0}, "mean_difference": 0.03, "mean_absolute_difference_as_percent_of_the_mean_size": 0.0, "mean_absolute_difference_in_changes_between_members_as_percent_of_their_mean_size": 2.5}, "PBEsol against r²SCAN": {"on_each_member's_sign": {"agree": 4, "disagree": 0}, "on_each_pair's_order": {"agree": 6, "disagree": 0}, "mean_difference": -0.0875, "mean_absolute_difference_as_percent_of_the_mean_size": 0.0, "mean_absolute_difference_in_changes_between_members_as_percent_of_their_mean_size": 5.3}}}, {"quantity": "shift from free Hhfac's F bonded to C, in eV", "methods_and_checks": ["Plane-wave PAW DFT in VASP 6.6.1, as the difference of total energies with and without a core hole, corrected on a surface for the hole's periodic images. Each functional takes the same structure, which r²SCAN+rVV10 in our DFT code relaxed, mostly from a learned potential's proposal. Each element's binding energies are tied to one measured line, so the functionals' agreement on their size shows little, and it's their changes between members that test them. The runs have a frozen core, and on our test molecules r²SCAN's 2p shifts of Al, Si, P and S were on average 6 to 7% larger than all-electron PySCF's, by up to 0.6 eV, and some metals' were off by as large a share or more. A small shift whose initial- and final-state parts nearly cancel can be off by a larger one. A member with unlike atoms of an element gives the sort that its note names. Unless the quantity names an element, that atom can be of another element from one member to the next, as the one that binds comes first. Outside metals each face has its own zero, its vacuum level, so a change of binding energy between faces includes that of their potentials, and spectra wouldn't show it as it stands. Members can differ in their site and coverage, and their own records have the known errors."], "members": [{"member": "bare monoclinic HfO₂(001)", "note": "1s of F in Hhfac, bonded to C, and to Hf of the surface; counted from free Hhfac's F bonded to C (the mean of 3 such atoms, at 694.56 eV in r²SCAN, which lie from 694.52 to 694.63); its sort is unchecked against measurements", "r²SCAN": -0.63, "HSE06": -0.64, "PBEsol": -0.7}, {"member": "fluorinated monoclinic HfO₂(001), with 7.6 bridging F per nm²", "note": "1s of F in Hhfac, bonded to C, and to Hf of the surface; counted from free Hhfac's F bonded to C (the mean of 3 such atoms, at 694.56 eV in r²SCAN, which lie from 694.52 to 694.63); its sort is unchecked against measurements", "r²SCAN": -0.49, "HSE06": -0.49, "PBEsol": -0.56}, {"member": "aminated monoclinic HfO₂(001), with 3.8 bridging NH₂ and 3.8 bridging OH per nm²", "note": "1s of F in Hhfac, bonded to C; counted from free Hhfac's F bonded to C (the mean of 6 such atoms, at 694.49 eV in r²SCAN, which lie from 694.41 to 694.63); its sort is unchecked against measurements", "r²SCAN": -1.89, "HSE06": -1.88, "PBEsol": -1.88}, {"member": "hydroxylated monoclinic HfO₂(001), with 7.6 bridging OH per nm²", "note": "1s of F in Hhfac, bonded to C, and to Hf of the surface; counted from free Hhfac's F bonded to C (the mean of 3 such atoms, at 694.56 eV in r²SCAN, which lie from 694.52 to 694.63); its sort is unchecked against measurements", "r²SCAN": -0.97, "HSE06": -0.98, "PBEsol": -1.04}], "agreement": {"margin": 0.1, "all methods": {"on_each_member's_sign": {"agree": 4, "disagree": 0}, "on_each_pair's_order": {"agree": 6, "disagree": 0}}, "HSE06 against r²SCAN": {"on_each_member's_sign": {"agree": 4, "disagree": 0}, "on_each_pair's_order": {"agree": 6, "disagree": 0}, "mean_difference": -0.0025, "mean_absolute_difference_as_percent_of_the_mean_size": 0.8, "mean_absolute_difference_in_changes_between_members_as_percent_of_their_mean_size": 1.5}, "PBEsol against r²SCAN": {"on_each_member's_sign": {"agree": 4, "disagree": 0}, "on_each_pair's_order": {"agree": 6, "disagree": 0}, "mean_difference": -0.05, "mean_absolute_difference_as_percent_of_the_mean_size": 5.5, "mean_absolute_difference_in_changes_between_members_as_percent_of_their_mean_size": 5.3}}}, {"quantity": "O 1s binding energy from the clean face's vacuum level, in eV", "methods_and_checks": ["Plane-wave PAW DFT in VASP 6.6.1, as the difference of total energies with and without a core hole, corrected on a surface for the hole's periodic images. Each functional takes the same structure, which r²SCAN+rVV10 in our DFT code relaxed, mostly from a learned potential's proposal. Each element's binding energies are tied to one measured line, so the functionals' agreement on their size shows little, and it's their changes between members that test them. The runs have a frozen core, and on our test molecules r²SCAN's 2p shifts of Al, Si, P and S were on average 6 to 7% larger than all-electron PySCF's, by up to 0.6 eV, and some metals' were off by as large a share or more. A small shift whose initial- and final-state parts nearly cancel can be off by a larger one. A member with unlike atoms of an element gives the sort that its note names. Unless the quantity names an element, that atom can be of another element from one member to the next, as the one that binds comes first. Outside metals each face has its own zero, its vacuum level, so a change of binding energy between faces includes that of their potentials, and spectra wouldn't show it as it stands. Members can differ in their site and coverage, and their own records have the known errors."], "members": [{"member": "bare monoclinic HfO₂(001)", "note": "1s of O in Hhfac, bonded to C, and to 2 Hf of the surface; its sort is unchecked against measurements", "r²SCAN": 537.96, "HSE06": 537.93, "PBEsol": 538.01}, {"member": "fluorinated monoclinic HfO₂(001), with 7.6 bridging F per nm²", "note": "1s of O in Hhfac, bonded to C, and to Hf of the surface; its sort is unchecked against measurements", "r²SCAN": 537.31, "HSE06": 537.27, "PBEsol": 537.36}, {"member": "aminated monoclinic HfO₂(001), with 3.8 bridging NH₂ and 3.8 bridging OH per nm²", "note": "1s of O in Hhfac, bonded to C, and to Hf of the surface; its sort is unchecked against measurements", "r²SCAN": 535.41, "HSE06": 535.4, "PBEsol": 535.51}, {"member": "hydroxylated monoclinic HfO₂(001), with 7.6 bridging OH per nm²", "note": "1s of O in Hhfac, bonded to C, and to Hf of the surface; its sort is unchecked against measurements", "r²SCAN": 536.53, "HSE06": 536.49, "PBEsol": 536.59}], "agreement": {"margin": 0.1, "all methods": {"on_each_member's_sign": {"agree": 4, "disagree": 0}, "on_each_pair's_order": {"agree": 6, "disagree": 0}}, "HSE06 against r²SCAN": {"on_each_member's_sign": {"agree": 4, "disagree": 0}, "on_each_pair's_order": {"agree": 6, "disagree": 0}, "mean_difference": -0.03, "mean_absolute_difference_as_percent_of_the_mean_size": 0.0, "mean_absolute_difference_in_changes_between_members_as_percent_of_their_mean_size": 1.2}, "PBEsol against r²SCAN": {"on_each_member's_sign": {"agree": 4, "disagree": 0}, "on_each_pair's_order": {"agree": 6, "disagree": 0}, "mean_difference": 0.065, "mean_absolute_difference_as_percent_of_the_mean_size": 0.0, "mean_absolute_difference_in_changes_between_members_as_percent_of_their_mean_size": 1.9}}}, {"quantity": "shift from free Hhfac's O bonded to C, in eV", "methods_and_checks": ["Plane-wave PAW DFT in VASP 6.6.1, as the difference of total energies with and without a core hole, corrected on a surface for the hole's periodic images. Each functional takes the same structure, which r²SCAN+rVV10 in our DFT code relaxed, mostly from a learned potential's proposal. Each element's binding energies are tied to one measured line, so the functionals' agreement on their size shows little, and it's their changes between members that test them. The runs have a frozen core, and on our test molecules r²SCAN's 2p shifts of Al, Si, P and S were on average 6 to 7% larger than all-electron PySCF's, by up to 0.6 eV, and some metals' were off by as large a share or more. A small shift whose initial- and final-state parts nearly cancel can be off by a larger one. A member with unlike atoms of an element gives the sort that its note names. Unless the quantity names an element, that atom can be of another element from one member to the next, as the one that binds comes first. Outside metals each face has its own zero, its vacuum level, so a change of binding energy between faces includes that of their potentials, and spectra wouldn't show it as it stands. Members can differ in their site and coverage, and their own records have the known errors."], "members": [{"member": "bare monoclinic HfO₂(001)", "note": "1s of O in Hhfac, bonded to C, and to 2 Hf of the surface; counted from free Hhfac's O bonded to C; its sort is unchecked against measurements", "HSE06": -0.98}, {"member": "fluorinated monoclinic HfO₂(001), with 7.6 bridging F per nm²", "note": "1s of O in Hhfac, bonded to C, and to Hf of the surface; counted from free Hhfac's O bonded to C; its sort is unchecked against measurements", "r²SCAN": -1.6, "HSE06": -1.64, "PBEsol": -1.59}, {"member": "aminated monoclinic HfO₂(001), with 3.8 bridging NH₂ and 3.8 bridging OH per nm²", "note": "1s of O in Hhfac, bonded to C, and to Hf of the surface; counted from free Hhfac's O bonded to C; its sort is unchecked against measurements", "HSE06": -3.51, "PBEsol": -3.44}, {"member": "hydroxylated monoclinic HfO₂(001), with 7.6 bridging OH per nm²", "note": "1s of O in Hhfac, bonded to C, and to Hf of the surface; counted from free Hhfac's O bonded to C; its sort is unchecked against measurements", "r²SCAN": -2.37, "HSE06": -2.42, "PBEsol": -2.35}]}, {"quantity": "C 1s binding energy from the clean face's vacuum level, in eV", "methods_and_checks": ["Plane-wave PAW DFT in VASP 6.6.1, as the difference of total energies with and without a core hole, corrected on a surface for the hole's periodic images. Each functional takes the same structure, which r²SCAN+rVV10 in our DFT code relaxed, mostly from a learned potential's proposal. Each element's binding energies are tied to one measured line, so the functionals' agreement on their size shows little, and it's their changes between members that test them. The runs have a frozen core, and on our test molecules r²SCAN's 2p shifts of Al, Si, P and S were on average 6 to 7% larger than all-electron PySCF's, by up to 0.6 eV, and some metals' were off by as large a share or more. A small shift whose initial- and final-state parts nearly cancel can be off by a larger one. A member with unlike atoms of an element gives the sort that its note names. Unless the quantity names an element, that atom can be of another element from one member to the next, as the one that binds comes first. Outside metals each face has its own zero, its vacuum level, so a change of binding energy between faces includes that of their potentials, and spectra wouldn't show it as it stands. Members can differ in their site and coverage, and their own records have the known errors."], "members": [{"member": "bare monoclinic HfO₂(001)", "note": "1s of C in Hhfac, bonded to O and 2 C, and to O of the surface; its sort is unchecked against measurements", "r²SCAN": 294.44, "HSE06": 294.64, "PBEsol": 294.33}, {"member": "fluorinated monoclinic HfO₂(001), with 7.6 bridging F per nm²", "note": "1s of C in Hhfac, bonded to O and 2 C, and to O of the surface; its sort is unchecked against measurements", "r²SCAN": 294.73, "HSE06": 294.95, "PBEsol": 294.6}, {"member": "aminated monoclinic HfO₂(001), with 3.8 bridging NH₂ and 3.8 bridging OH per nm²", "note": "1s of C in Hhfac, bonded to O and 2 C, and to N of the surface; its sort is unchecked against measurements", "r²SCAN": 292.39, "HSE06": 292.55, "PBEsol": 292.34}, {"member": "hydroxylated monoclinic HfO₂(001), with 7.6 bridging OH per nm²", "note": "1s of C in Hhfac, bonded to O and 2 C, and to O of the surface; its sort is unchecked against measurements", "r²SCAN": 294.11, "HSE06": 294.32, "PBEsol": 294.0}], "agreement": {"margin": 0.1, "all methods": {"on_each_member's_sign": {"agree": 4, "disagree": 0}, "on_each_pair's_order": {"agree": 6, "disagree": 0}}, "HSE06 against r²SCAN": {"on_each_member's_sign": {"agree": 4, "disagree": 0}, "on_each_pair's_order": {"agree": 6, "disagree": 0}, "mean_difference": 0.197, "mean_absolute_difference_as_percent_of_the_mean_size": 0.1, "mean_absolute_difference_in_changes_between_members_as_percent_of_their_mean_size": 2.6}, "PBEsol against r²SCAN": {"on_each_member's_sign": {"agree": 4, "disagree": 0}, "on_each_pair's_order": {"agree": 6, "disagree": 0}, "mean_difference": -0.1, "mean_absolute_difference_as_percent_of_the_mean_size": 0.0, "mean_absolute_difference_in_changes_between_members_as_percent_of_their_mean_size": 3.3}}}, {"quantity": "shift from free Hhfac's C bonded to O and 2 C, in eV", "methods_and_checks": ["Plane-wave PAW DFT in VASP 6.6.1, as the difference of total energies with and without a core hole, corrected on a surface for the hole's periodic images. Each functional takes the same structure, which r²SCAN+rVV10 in our DFT code relaxed, mostly from a learned potential's proposal. Each element's binding energies are tied to one measured line, so the functionals' agreement on their size shows little, and it's their changes between members that test them. The runs have a frozen core, and on our test molecules r²SCAN's 2p shifts of Al, Si, P and S were on average 6 to 7% larger than all-electron PySCF's, by up to 0.6 eV, and some metals' were off by as large a share or more. A small shift whose initial- and final-state parts nearly cancel can be off by a larger one. A member with unlike atoms of an element gives the sort that its note names. Unless the quantity names an element, that atom can be of another element from one member to the next, as the one that binds comes first. Outside metals each face has its own zero, its vacuum level, so a change of binding energy between faces includes that of their potentials, and spectra wouldn't show it as it stands. Members can differ in their site and coverage, and their own records have the known errors."], "members": [{"member": "bare monoclinic HfO₂(001)", "note": "1s of C in Hhfac, bonded to O and 2 C, and to O of the surface; counted from free Hhfac's C bonded to O and 2 C (the one at 294.33 eV in r²SCAN, 1.31, 1.36 and 1.52 Å from its heavy neighbours); its sort is unchecked against measurements", "r²SCAN": 0.11, "HSE06": 0.15, "PBEsol": 0.06}, {"member": "fluorinated monoclinic HfO₂(001), with 7.6 bridging F per nm²", "note": "1s of C in Hhfac, bonded to O and 2 C, and to O of the surface; counted from free Hhfac's C bonded to O and 2 C (the one at 294.33 eV in r²SCAN, 1.31, 1.36 and 1.52 Å from its heavy neighbours); its sort is unchecked against measurements", "r²SCAN": 0.4, "HSE06": 0.47, "PBEsol": 0.34}, {"member": "aminated monoclinic HfO₂(001), with 3.8 bridging NH₂ and 3.8 bridging OH per nm²", "note": "1s of C in Hhfac, bonded to O and 2 C, and to N of the surface; counted from free Hhfac's C bonded to O and 2 C (the one at 294.47 eV in r²SCAN, 1.23, 1.43 and 1.54 Å from its heavy neighbours); its sort is unchecked against measurements", "r²SCAN": -2.08, "HSE06": -2.18, "PBEsol": -2.03}, {"member": "hydroxylated monoclinic HfO₂(001), with 7.6 bridging OH per nm²", "note": "1s of C in Hhfac, bonded to O and 2 C, and to O of the surface; counted from free Hhfac's C bonded to O and 2 C (the one at 294.33 eV in r²SCAN, 1.31, 1.36 and 1.52 Å from its heavy neighbours); its sort is unchecked against measurements", "r²SCAN": -0.22, "HSE06": -0.17, "PBEsol": -0.26}], "agreement": {"margin": 0.1, "all methods": {"on_each_member's_sign": {"agree": 3, "disagree": 0, "too_close_to_tell": 1}, "on_each_pair's_order": {"agree": 6, "disagree": 0}}, "HSE06 against r²SCAN": {"on_each_member's_sign": {"agree": 4, "disagree": 0}, "on_each_pair's_order": {"agree": 6, "disagree": 0}, "mean_difference": 0.015, "mean_absolute_difference_as_percent_of_the_mean_size": 9.3, "mean_absolute_difference_in_changes_between_members_as_percent_of_their_mean_size": 6.7}, "PBEsol against r²SCAN": {"on_each_member's_sign": {"agree": 3, "disagree": 0, "too_close_to_tell": 1}, "on_each_pair's_order": {"agree": 6, "disagree": 0}, "mean_difference": -0.025, "mean_absolute_difference_as_percent_of_the_mean_size": 7.1, "mean_absolute_difference_in_changes_between_members_as_percent_of_their_mean_size": 4.4}}}, {"quantity": "shift from free Hhfac's O bonded to H and C, in eV", "methods_and_checks": ["Plane-wave PAW DFT in VASP 6.6.1, as the difference of total energies with and without a core hole, corrected on a surface for the hole's periodic images. Each functional takes the same structure, which r²SCAN+rVV10 in our DFT code relaxed, mostly from a learned potential's proposal. Each element's binding energies are tied to one measured line, so the functionals' agreement on their size shows little, and it's their changes between members that test them. The runs have a frozen core, and on our test molecules r²SCAN's 2p shifts of Al, Si, P and S were on average 6 to 7% larger than all-electron PySCF's, by up to 0.6 eV, and some metals' were off by as large a share or more. A small shift whose initial- and final-state parts nearly cancel can be off by a larger one. A member with unlike atoms of an element gives the sort that its note names. Unless the quantity names an element, that atom can be of another element from one member to the next, as the one that binds comes first. Outside metals each face has its own zero, its vacuum level, so a change of binding energy between faces includes that of their potentials, and spectra wouldn't show it as it stands. Members can differ in their site and coverage, and their own records have the known errors."], "members": [{"member": "bare monoclinic HfO₂(001)", "note": "1s of O in Hhfac, bonded to H and C, and to Hf of the surface; counted from free Hhfac's O bonded to H and C; its sort is unchecked against measurements", "r²SCAN": -1.97, "HSE06": -1.91, "PBEsol": -1.95}, {"member": "fluorinated monoclinic HfO₂(001), with 7.6 bridging F per nm²", "note": "1s of O in Hhfac, bonded to H and C; counted from free Hhfac's O bonded to H and C; its sort is unchecked against measurements", "r²SCAN": -1.3, "HSE06": -1.24, "PBEsol": -1.33}, {"member": "aminated monoclinic HfO₂(001), with 3.8 bridging NH₂ and 3.8 bridging OH per nm²", "note": "1s of O in Hhfac, bonded to H and C; counted from free Hhfac's O bonded to H and C; its sort is unchecked against measurements", "r²SCAN": -2.99, "HSE06": -2.98, "PBEsol": -2.98}, {"member": "hydroxylated monoclinic HfO₂(001), with 7.6 bridging OH per nm²", "note": "1s of O in Hhfac, bonded to H and C; counted from free Hhfac's O bonded to H and C; its sort is unchecked against measurements", "r²SCAN": -1.87, "HSE06": -1.8, "PBEsol": -1.87}], "agreement": {"margin": 0.1, "all methods": {"on_each_member's_sign": {"agree": 4, "disagree": 0}, "on_each_pair's_order": {"agree": 5, "disagree": 0, "too_close_to_tell": 1}}, "HSE06 against r²SCAN": {"on_each_member's_sign": {"agree": 4, "disagree": 0}, "on_each_pair's_order": {"agree": 5, "disagree": 0, "too_close_to_tell": 1}, "mean_difference": 0.05, "mean_absolute_difference_as_percent_of_the_mean_size": 2.5}, "PBEsol against r²SCAN": {"on_each_member's_sign": {"agree": 4, "disagree": 0}, "on_each_pair's_order": {"agree": 5, "disagree": 0, "too_close_to_tell": 1}, "mean_difference": 0.0, "mean_absolute_difference_as_percent_of_the_mean_size": 0.7, "mean_absolute_difference_in_changes_between_members_as_percent_of_their_mean_size": 3.1}}}, {"quantity": "shift from free Hhfac's C bonded to 3 F and C, in eV", "methods_and_checks": ["Plane-wave PAW DFT in VASP 6.6.1, as the difference of total energies with and without a core hole, corrected on a surface for the hole's periodic images. Each functional takes the same structure, which r²SCAN+rVV10 in our DFT code relaxed, mostly from a learned potential's proposal. Each element's binding energies are tied to one measured line, so the functionals' agreement on their size shows little, and it's their changes between members that test them. The runs have a frozen core, and on our test molecules r²SCAN's 2p shifts of Al, Si, P and S were on average 6 to 7% larger than all-electron PySCF's, by up to 0.6 eV, and some metals' were off by as large a share or more. A small shift whose initial- and final-state parts nearly cancel can be off by a larger one. A member with unlike atoms of an element gives the sort that its note names. Unless the quantity names an element, that atom can be of another element from one member to the next, as the one that binds comes first. Outside metals each face has its own zero, its vacuum level, so a change of binding energy between faces includes that of their potentials, and spectra wouldn't show it as it stands. Members can differ in their site and coverage, and their own records have the known errors."], "members": [{"member": "bare monoclinic HfO₂(001)", "note": "1s of C in Hhfac, bonded to 3 F and C; the mean of 1 at -0.78 and 1 at -0.94 in r²SCAN; counted from free Hhfac's C bonded to 3 F and C (the one at 298.76 eV in r²SCAN, 1.32, 1.34, 1.35 and 1.54 Å from its heavy neighbours) and free Hhfac's C bonded to 3 F and C (the one at 299.11 eV in r²SCAN, 1.34, 1.34, 1.34 and 1.52 Å from its heavy neighbours); its own record has a doubt; its sort is unchecked against measurements. At least one line's energy was slow to settle, probably as electrons drifted into a level that the hole pulls down, so every functional's value may include some or all of that transfer.", "HSE06": -0.85, "PBEsol": -0.89}, {"member": "fluorinated monoclinic HfO₂(001), with 7.6 bridging F per nm²", "note": "1s of C in Hhfac, bonded to 3 F and C; the mean of 1 at -1.12 and 1 at -0.66 in r²SCAN; counted from free Hhfac's C bonded to 3 F and C (the one at 298.76 eV in r²SCAN, 1.32, 1.34, 1.35 and 1.54 Å from its heavy neighbours) and free Hhfac's C bonded to 3 F and C (the one at 299.11 eV in r²SCAN, 1.34, 1.34, 1.34 and 1.52 Å from its heavy neighbours); its sort is unchecked against measurements", "r²SCAN": -0.89, "HSE06": -0.87, "PBEsol": -0.92}, {"member": "aminated monoclinic HfO₂(001), with 3.8 bridging NH₂ and 3.8 bridging OH per nm²", "note": "1s of C in Hhfac, bonded to 3 F and C; counted from free Hhfac's C bonded to 3 F and C (the one at 298.76 eV in r²SCAN, 1.32, 1.34, 1.35 and 1.54 Å from its heavy neighbours); its sort is unchecked against measurements. Of its like atoms that share a line, only the one with the hole gives the shift. They differ in the gas, so a step to another member can include a change of atom.", "r²SCAN": -2.38, "HSE06": -2.4, "PBEsol": -2.36}, {"member": "hydroxylated monoclinic HfO₂(001), with 7.6 bridging OH per nm²", "note": "1s of C in Hhfac, bonded to 3 F and C; the mean of 1 at -1.51 and 1 at -1.31 in r²SCAN; counted from free Hhfac's C bonded to 3 F and C (the one at 298.76 eV in r²SCAN, 1.32, 1.34, 1.35 and 1.54 Å from its heavy neighbours) and free Hhfac's C bonded to 3 F and C (the one at 299.11 eV in r²SCAN, 1.34, 1.34, 1.34 and 1.52 Å from its heavy neighbours); its sort is unchecked against measurements", "r²SCAN": -1.41, "HSE06": -1.39, "PBEsol": -1.43}]}, {"quantity": "shift from free Hhfac's C bonded to H and 2 C, in eV", "methods_and_checks": ["Plane-wave PAW DFT in VASP 6.6.1, as the difference of total energies with and without a core hole, corrected on a surface for the hole's periodic images. Each functional takes the same structure, which r²SCAN+rVV10 in our DFT code relaxed, mostly from a learned potential's proposal. Each element's binding energies are tied to one measured line, so the functionals' agreement on their size shows little, and it's their changes between members that test them. The runs have a frozen core, and on our test molecules r²SCAN's 2p shifts of Al, Si, P and S were on average 6 to 7% larger than all-electron PySCF's, by up to 0.6 eV, and some metals' were off by as large a share or more. A small shift whose initial- and final-state parts nearly cancel can be off by a larger one. A member with unlike atoms of an element gives the sort that its note names. Unless the quantity names an element, that atom can be of another element from one member to the next, as the one that binds comes first. Outside metals each face has its own zero, its vacuum level, so a change of binding energy between faces includes that of their potentials, and spectra wouldn't show it as it stands. Members can differ in their site and coverage, and their own records have the known errors."], "members": [{"member": "bare monoclinic HfO₂(001)", "note": "1s of C in Hhfac, bonded to H and 2 C; counted from free Hhfac's C bonded to H and 2 C; its sort is unchecked against measurements", "r²SCAN": -1.39, "HSE06": -1.35, "PBEsol": -1.38}, {"member": "fluorinated monoclinic HfO₂(001), with 7.6 bridging F per nm²", "note": "1s of C in Hhfac, bonded to H and 2 C; counted from free Hhfac's C bonded to H and 2 C; its sort is unchecked against measurements", "r²SCAN": -1.75, "HSE06": -1.71, "PBEsol": -1.73}, {"member": "aminated monoclinic HfO₂(001), with 3.8 bridging NH₂ and 3.8 bridging OH per nm²", "note": "1s of C in Hhfac, bonded to H and 2 C; counted from free Hhfac's C bonded to H and 2 C; its sort is unchecked against measurements", "r²SCAN": -2.78, "HSE06": -2.73, "PBEsol": -2.76}, {"member": "hydroxylated monoclinic HfO₂(001), with 7.6 bridging OH per nm²", "note": "1s of C in Hhfac, bonded to H and 2 C; counted from free Hhfac's C bonded to H and 2 C; its sort is unchecked against measurements", "r²SCAN": -2.28, "HSE06": -2.23, "PBEsol": -2.24}], "agreement": {"margin": 0.1, "all methods": {"on_each_member's_sign": {"agree": 4, "disagree": 0}, "on_each_pair's_order": {"agree": 6, "disagree": 0}}, "HSE06 against r²SCAN": {"on_each_member's_sign": {"agree": 4, "disagree": 0}, "on_each_pair's_order": {"agree": 6, "disagree": 0}, "mean_difference": 0.045, "mean_absolute_difference_as_percent_of_the_mean_size": 2.2, "mean_absolute_difference_in_changes_between_members_as_percent_of_their_mean_size": 0.9}, "PBEsol against r²SCAN": {"on_each_member's_sign": {"agree": 4, "disagree": 0}, "on_each_pair's_order": {"agree": 6, "disagree": 0}, "mean_difference": 0.0225, "mean_absolute_difference_as_percent_of_the_mean_size": 1.1, "mean_absolute_difference_in_changes_between_members_as_percent_of_their_mean_size": 1.9}}}, {"quantity": "shift from the substrate's own line, of a surface atom that the species has changed, in eV", "methods_and_checks": ["Plane-wave PAW DFT in VASP 6.6.1, as the difference of total energies with and without a core hole, corrected on a surface for the hole's periodic images. Each functional takes the same structure, which r²SCAN+rVV10 in our DFT code relaxed, mostly from a learned potential's proposal. Each element's binding energies are tied to one measured line, so the functionals' agreement on their size shows little, and it's their changes between members that test them. The runs have a frozen core, and on our test molecules r²SCAN's 2p shifts of Al, Si, P and S were on average 6 to 7% larger than all-electron PySCF's, by up to 0.6 eV, and some metals' were off by as large a share or more. A small shift whose initial- and final-state parts nearly cancel can be off by a larger one. A member with unlike atoms of an element gives the sort that its note names. Unless the quantity names an element, that atom can be of another element from one member to the next, as the one that binds comes first. Outside metals each face has its own zero, its vacuum level, so a change of binding energy between faces includes that of their potentials, and spectra wouldn't show it as it stands. Members can differ in their site and coverage, and their own records have the known errors."], "members": [{"member": "bare monoclinic HfO₂(001)", "note": "4f7/2 of surface Hf bonded to 5 O, and to O of the species; its sort is unchecked against measurements", "r²SCAN": 0.14, "HSE06": 0.15, "PBEsol": 0.14}, {"member": "fluorinated monoclinic HfO₂(001), with 7.6 bridging F per nm²", "note": "4f7/2 of surface Hf bonded to 4 O and 2 F, and to O of the species; its sort is unchecked against measurements", "r²SCAN": -0.08, "HSE06": -0.08, "PBEsol": -0.08}, {"member": "aminated monoclinic HfO₂(001), with 3.8 bridging NH₂ and 3.8 bridging OH per nm²", "note": "4f7/2 of surface Hf bonded to 5 O and N, and to O of the species; its sort is unchecked against measurements", "r²SCAN": -0.11, "HSE06": -0.1, "PBEsol": -0.11}, {"member": "hydroxylated monoclinic HfO₂(001), with 7.6 bridging OH per nm²", "note": "4f7/2 of surface Hf bonded to 6 O, and to O of the species; its sort is unchecked against measurements", "r²SCAN": -0.02, "HSE06": -0.01, "PBEsol": -0.01}], "agreement": {"margin": 0.1, "all methods": {"on_each_member's_sign": {"agree": 1, "disagree": 0, "too_close_to_tell": 3}, "on_each_pair's_order": {"agree": 3, "disagree": 0, "too_close_to_tell": 3}}, "HSE06 against r²SCAN": {"on_each_member's_sign": {"agree": 1, "disagree": 0, "too_close_to_tell": 3}, "on_each_pair's_order": {"agree": 3, "disagree": 0, "too_close_to_tell": 3}, "mean_difference": 0.0075, "mean_absolute_difference_as_percent_of_the_mean_size": null, "mean_absolute_difference_in_changes_between_members_as_percent_of_their_mean_size": 3.7}, "PBEsol against r²SCAN": {"on_each_member's_sign": {"agree": 2, "disagree": 0, "too_close_to_tell": 2}, "on_each_pair's_order": {"agree": 3, "disagree": 0, "too_close_to_tell": 3}, "mean_difference": 0.0025, "mean_absolute_difference_as_percent_of_the_mean_size": null, "mean_absolute_difference_in_changes_between_members_as_percent_of_their_mean_size": 3.7}}}]}